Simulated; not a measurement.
{"formula": "ZnInGaTeSe3", "space_group": "P1", "property": "phonon spectrum", "method": {"name": "harmonic phonons by finite displacements in r²SCAN+rVV10", "program": "The DFT code for the forces and phonopy 4.13 for the dynamical matrices, with our own scripts for the force constants, their interpolation and the sums", "known_error": "In our tests of r²SCAN on insulators without moments, the highest optical frequency at Γ, without any longitudinal shift, was typically 1.3% from the measured one (91 crystals) and the entropy at 298 K 1.2% (62), with nine in ten within about 6 and 4%, but one soft polar mode was 30% too low. Those tests had phonopy's usual interpolation, and not this one, which hasn't been tested against measurement. It's least sure for the softest sound waves, which it can make too stiff or too soft, and so for the displacements, above all in layers, chains or molecules."}, "notes": ["The force constants are from frozen waves at 8 distinct wavevectors, on a superlattice that is at least 11 Å across.", "The LO–TO splitting is from Born charges and ε∞ found by perturbation theory with r²SCAN.", "The optical frequencies at Γ are without the shift of the longitudinal modes.", "The sums over the modes are given whether or not the crystal survives to each temperature, and leave out anharmonicity and thermal expansion.", "An instability between the calculated wavevectors could be missed, as could a weak one to a uniform strain.", "The Debye temperature is that of a Debye spectrum with the same mean frequency, and can lie far from the usual one, which rests on the sound waves.", "Wavevectors q are in the reciprocal axes of the conventional cell.", "The values leave out spin–orbit coupling.", "The remaining notes are on the crystal's structure and ground state.", "The gap in r²SCAN+rVV10 is typically 20 to 30% too narrow, by our tests.", "With spin–orbit coupling a gap in r²SCAN+rVV10 is usually too narrow, so it needn't be nearer the real one than the gap without."], "structure": {"cell": {"a": 5.818, "b": 5.825, "c": 6.868, "alpha": 113.88, "beta": 113.8, "gamma": 91.31}, "sites": [["Zn", "1a", 0, 0, 0], ["In", "1a", 0.4862, 0.5177, 0.0031], ["Ga", "1a", 0.2585, 0.7765, 0.5142], ["Te", "1a", 0.8811, 0.3746, 0.2923], ["Se", "1a", 0.0983, 0.1192, 0.7326], ["Se", "1a", 0.3786, 0.9176, 0.2747], ["Se", "1a", 0.6223, 0.636, 0.7316]], "relaxed_in": "r²SCAN+rVV10", "starting_structure": "a calculated one from the Open Quantum Materials Database"}, "values": {"has_imaginary_modes": false, "highest_frequency_cm-1": 256, "optical_frequencies_at_gamma_cm-1": [64, 71, 75, 85, 90, 112, 130, 163, 173, 184, 190, 195, 203, 204, 208, 221, 237, 241], "highest_longitudinal_frequency_at_gamma_cm-1": 256, "frequencies_at_zone_boundary_cm-1": {"q = (1/2, 1/2, 0)": [36, 44, 53, 58, 60, 66, 79, 85, 120, 144, 161, 167, 178, 190, 198, 207, 210, 214, 219, 244, 245], "q = (1/2, 0, 1/2)": [37, 52, 63, 68, 69, 76, 79, 91, 105, 135, 147, 163, 185, 187, 200, 204, 206, 218, 220, 246, 252], "q = (1/2, 1/2, 1/2)": [38, 44, 48, 52, 58, 73, 77, 92, 114, 145, 166, 167, 182, 187, 193, 203, 208, 215, 223, 245, 248], "q = (0, 1/2, 1/2)": [38, 52, 61, 67, 71, 76, 82, 89, 106, 137, 145, 164, 182, 191, 196, 204, 210, 216, 220, 246, 252], "q = (1/2, 0, 0)": [42, 56, 57, 67, 72, 75, 79, 87, 108, 136, 144, 170, 178, 192, 196, 206, 210, 215, 221, 244, 251], "q = (0, 1/2, 0)": [43, 55, 58, 67, 71, 76, 79, 85, 109, 135, 144, 170, 181, 189, 195, 204, 213, 218, 220, 244, 250], "q = (0, 0, 1/2)": [51, 51, 58, 61, 64, 69, 78, 80, 96, 127, 162, 170, 182, 188, 198, 204, 210, 222, 234, 247, 247]}, "dispersion_cm-1": {"(ζ, 0, 0)": {"ζ = 0": [0, 0, 0, 65, 72, 76, 85, 90, 113, 130, 163, 173, 184, 190, 199, 204, 206, 218, 225, 238, 252], "ζ = 1/8*": [15, 20, 26, 66, 72, 74, 84, 88, 112, 130, 162, 173, 182, 192, 199, 203, 207, 217, 225, 239, 251], "ζ = 1/4*": [28, 37, 48, 65, 69, 76, 81, 87, 110, 131, 158, 171, 180, 193, 198, 203, 209, 217, 223, 241, 251], "ζ = 3/8*": [38, 49, 60, 64, 69, 77, 79, 87, 109, 132, 150, 170, 179, 193, 196, 205, 210, 216, 222, 243, 251], "ζ = 1/2": [42, 56, 57, 67, 72, 75, 79, 87, 108, 136, 144, 170, 178, 192, 196, 206, 210, 215, 221, 244, 251]}, "(0, ζ, 0)": {"ζ = 0": [0, 0, 0, 64, 73, 75, 85, 90, 113, 130, 163, 174, 185, 190, 196, 204, 206, 220, 225, 238, 251], "ζ = 1/8*": [15, 19, 26, 65, 72, 74, 84, 88, 112, 130, 162, 173, 185, 189, 197, 203, 207, 220, 224, 239, 251], "ζ = 1/4*": [29, 36, 48, 64, 69, 77, 81, 86, 111, 130, 158, 171, 183, 188, 198, 203, 210, 218, 223, 241, 251], "ζ = 3/8*": [39, 49, 59, 64, 69, 77, 79, 85, 110, 132, 150, 170, 182, 188, 196, 204, 212, 217, 222, 243, 250], "ζ = 1/2": [43, 55, 58, 67, 71, 76, 79, 85, 109, 135, 144, 170, 181, 189, 195, 204, 213, 218, 220, 244, 250]}, "(0, 0, ζ)": {"ζ = 0": [0, 0, 0, 64, 71, 75, 85, 90, 114, 130, 163, 173, 184, 190, 195, 204, 207, 221, 228, 241, 246], "ζ = 1/8*": [16, 17, 25, 64, 71, 74, 82, 88, 111, 131, 164, 173, 182, 189, 196, 203, 210, 220, 229, 242, 246], "ζ = 1/4*": [31, 32, 48, 65, 68, 71, 77, 84, 106, 132, 166, 169, 181, 188, 198, 203, 215, 217, 232, 244, 246], "ζ = 3/8*": [44, 45, 61, 63, 67, 69, 72, 80, 100, 129, 164, 169, 181, 188, 198, 204, 212, 220, 234, 246, 247], "ζ = 1/2": [51, 51, 58, 61, 64, 69, 78, 80, 96, 127, 162, 170, 182, 188, 198, 204, 210, 222, 234, 247, 247]}}, "density_of_states": {"bin_width_cm-1": 20, "percent_of_modes": [0, 3, 11, 17, 6, 5, 4, 5, 7, 13, 16, 4, 9]}, "mean_frequency_cm-1": 142, "mean_frequency_by_element_cm-1": {"Zn": 142, "In": 124, "Ga": 173, "Te": 113, "Se": 148}, "debye_temperature_of_the_mean_frequency_K": 273, "widest_gap_cm-1": 0, "zero_point_energy_meV_per_atom": 26.5, "vibrational_free_energy_meV_per_atom": {"50 K": 25, "100 K": 20, "200 K": -4, "298 K": -39, "600 K": -190, "1000 K": -450}, "vibrational_entropy_J_per_K_mol_atoms": {"50 K": 6.1, "100 K": 15.5, "200 K": 29.5, "298 K": 38.8, "600 K": 55.8, "1000 K": 68.4}, "isochoric_heat_capacity_J_per_K_mol_atoms": {"50 K": 9.6, "100 K": 17.4, "200 K": 22.5, "298 K": 23.8, "600 K": 24.6, "1000 K": 24.8}, "isochoric_specific_heat_at_298_K_J_per_g_K": 0.271, "mean_on_site_force_constant_N_per_m": {"Zn": 93, "In": 137, "Ga": 148, "Te": 122, "Se": 123}, "rms_displacement_along_one_axis_at_298_K_Å": {"Zn": 0.121, "In": 0.112, "Ga": 0.113, "Te": 0.108, "Se": 0.11}, "rms_displacement_along_one_axis_at_0_K_Å": {"Zn": 0.05, "In": 0.042, "Ga": 0.045, "Te": 0.04, "Se": 0.045}, "rms_displacement_by_axis_at_298_K_Å": {"Zn": {"a": 0.119, "b": 0.121, "c": 0.118}, "In": {"a": 0.111, "b": 0.109, "c": 0.112}, "Ga": {"a": 0.118, "b": 0.117, "c": 0.105}, "Te": {"a": 0.11, "b": 0.106, "c": 0.113}, "Se": {"a": 0.11, "b": 0.111, "c": 0.104}}}, "ground_state": {"method": "r²SCAN+rVV10", "program": "dft", "energy_above_hull_meV_per_atom": 19, "magnetic_order": "none"}, "notes_on_the_results": {"notes": ["For the interpolation, each force constant, apart from the dipoles' part, which is summed by Ewald's method, is shared among its pair's periodic images, with weights that fall as the seventh power of their distance, and the shares are then adjusted to meet Born and Huang's conditions of rotational invariance and zero stress. That leaves the modes at the superlattice's own wavevectors as they were calculated.", "The zone's boundary is listed only where a wave doubles the cell. The softest mode there has 29% of its kinetic energy on Se, 27% on Te, 20% on In and 14% on Ga.", "The spectrum has no gap wider than 6 cm⁻¹.", "The dispersion's lines are in the reciprocal axes of the conventional cell, and run from Γ up to the wave that doubles the primitive cell. A point with * is interpolated, which is least sure for the lowest branches, and can make a real mode imaginary, or an imaginary one real. At ζ = 0 the longitudinal modes have their shift for that direction."]}, "run_times": {"this_property": ["r²SCAN+rVV10 single point, 190 runs: from 9 s (7 atoms, 192 k-points) to 35 s (14 atoms, 96 k-points) on 16 vCPUs (AMD EPYC), summing to 75 min.", "r²SCAN DFPT permittivity and Born charges with their ground state (7 atoms, 96 k-points, 294-point k-mesh for the density and further k-points of its own for the field's response): 1.9 min on 16 vCPUs (AMD EPYC).", "phonopy, phonon spectrum and thermal properties from given force constants (7 atoms): 2 s on 4 vCPUs (AMD EPYC).", "phonopy, phonon spectrum and thermal properties from given force constants (7 atoms): 14 s on 1 vCPU (Intel Xeon).", "phonopy, phonon density of states from given force constants (7 atoms): 6 s on 1 vCPU (Intel Xeon).", "phonopy, phonon dispersion from given force constants (7 atoms): 1 s on 1 vCPU (Intel Xeon).", "Together these used 21 vCPU-hours."]}}